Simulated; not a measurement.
{"formula": "Li4SeO5", "space_group": "C2/c", "property": "point defect", "of": {"defect": "N on O's site", "site": ["O", "4e", 0, 0.3711, 0.25]}, "method": {"name": "r²SCAN supercell at one k-point, searched from several starting structures in PBEsol, relaxed in VASP, given its energies by single points in our DFT code, corrected for its size, and set against HSE06's band edges", "program": "VASP 6.6.1 for the supercells' structures, with our DFT code for their energies, our DFT code for the band edges and the permittivity, and pydefect 0.10.1 for the correction", "known_error": "Twenty-four acceptors' levels were 0.26 eV from measured ones on average, and mostly too deep; formation energies were 0.5 eV off for Schottky and Frenkel pairs, nearly all in halides, and a like calculation of neutral oxygen vacancies was 0.8 eV off. All those tests but the oxygen vacancies' had VASP's energies for the supercells, and not our DFT code's. The cells weren't relaxed again in our DFT code, which would usually change the energies only slightly. A capture's relaxation and emission peak are more sensitive to that."}, "notes": ["The remaining notes are on the crystal's structure and ground state.", "The gap in r²SCAN is typically 20 to 30% too narrow, by our tests."], "caution": "Some of these results are doubtful; see the notes after them.", "structure": {"cell": {"a": 8.692, "b": 5.725, "c": 7.797, "beta": 98.22}, "sites": [["Li", "8f", 0.1063, 0.1717, 0.4432], ["Li", "8f", 0.1984, 0.3354, 0.1464], ["Se", "4e", 0, 0.6714, 0.25], ["O", "4e", 0, 0.3711, 0.25], ["O", "8f", 0.0889, 0.1785, 0.9265], ["O", "8f", 0.178, 0.3288, 0.6596]], "relaxed_in": "r²SCAN", "starting_structure": "a calculated one from the Materials Project"}, "values": {"host_band_gap_eV": 4.81, "stable_charges": null, "transition_levels": [{"charges": "+3/+2", "above_valence_band_eV": null, "below_conduction_band_eV": null}, {"charges": "+2/+1", "above_valence_band_eV": null, "below_conduction_band_eV": null}, {"charges": "+1/0", "above_valence_band_eV": null, "below_conduction_band_eV": null}, {"charges": "0/-1", "above_valence_band_eV": 2.73, "below_conduction_band_eV": 2.07}], "formation_energy_with_fermi_level_at_valence_band_top_eV": {"+3": null, "+2": null, "+1": null, "0": 4.41, "-1": 7.14}, "formation_energy_with_fermi_level_in_mid_gap_eV": 4.41, "growth_for_these_energies": {"favours_the_defect": "most", "chemical_potentials_from_elements_at_0_K_eV": {"N": -1.03, "O": -1.18}, "in_equilibrium_with": ["N₂ gas at 1000 K and 1 bar", "solid Li₂O from the Materials Project", "solid Li₂SeO₃ (structure by analogy)"]}, "unpaired_electrons": {"+3": null, "+2": null, "+1": 0, "0": 1, "-1": 0}, "capture_of_a_carrier": {"charge_before": -1, "captures": "hole", "zero_phonon_line_eV": 2.73, "relaxation_energy_eV": 1.24, "mean_phonon_energy_meV": 67, "huang_rhys_factor": 18.5, "classical_barrier_to_nonradiative_capture_eV": 0.45, "emission_peak_if_radiative_eV": 1.49, "emission_width_at_300_K_eV": 0.73}}, "ground_state": {"method": "r²SCAN", "program": "our DFT code", "energy_above_hull_meV_per_atom": 0, "magnetic_order": "none"}, "notes_on_the_results": {"notes": ["Charges from +3 to −1 were calculated, in a supercell of 80 atoms whose images lie 9.7 Å apart. There, at one mean-value k-point, away from Γ, VASP relaxed 18 defect structures with PBEsol, and then, with r²SCAN, the best at each charge that the defect held. A relaxation stops, often at its first step in the second functional, once it is predicted to gain under 4 meV more in the first or 8 meV in the second, and that gain is counted. One that runs out of steps may have up to 50 meV left. The size correction (after Kumagai and Oba) uses a static permittivity of 5.8 to 12.8 by axis. Of three sites it is on the one that is lowest at a charge of −1, by 0.01 and 0.62 eV in PBEsol. Its other charges were started only there, and on another site its levels may differ.", "Aligned by the mean electrostatic potential, HSE06's valence-band top lies 0.88 eV below r²SCAN's, and its conduction-band bottom 0.49 eV above r²SCAN's, whose gap is 3.44 eV with the supercell's settings. Unless it is said below, a deep level stays put while those edges move, so its depth changes by that edge's shift.", "The formation energies and levels are from single points in our DFT code with r²SCAN, at the same k-point, on the structures that VASP relaxed: the perfect cell's and the defect's at charges of +3, +2, +1, 0 and −1. The elements' energies are our DFT code's too, as the chemical potentials are. The structures, the spins, the orbitals that decide which states count and the relaxation that follows a capture are VASP's. So are r²SCAN's own gap and band edges above, and the energy by which the perfect crystal traps a carrier, which therefore compares only roughly with the energies here.", "At a charge of −1, it has 1 Se at 1.68 Å and 4 Li at 1.95 to 1.98 Å, where O had 1 Se at 1.72 Å and 4 Li at 2.01 Å. At a charge of 0, with one unpaired electron and 67% of the atoms' spin on one N, it has 1 Se at 1.74 Å and 4 Li at 2.04 to 2.11 Å, where O had 1 Se at 1.72 Å and 4 Li at 2.01 Å. At a charge of +2, with one unpaired electron and 80% of the atoms' spin on one N and one O, it has 2 O at 1.30 to 1.41 Å and 2 Li at 2.01 to 2.10 Å, where O had 1 Se at 1.72 Å and 4 Li at 2.01 Å (of which 2 Li are now 3.17 to 3.82 Å away and 1 Se is now 2.72 Å away), and lies 1.7 Å off the site, and one Li atom has moved 1.6 Å away from the defect's site. At a charge of +3, it has 2 O at 1.24 to 1.30 Å, where O had 1 Se at 1.72 Å and 4 Li at 2.01 Å (of which 4 Li are now 2.34 to 3.74 Å away and 1 Se is now 2.68 Å away), and lies 1.6 Å off the site, and one Li atom has moved 2.0 Å away from the defect's site.", "At a charge of +1 it or the atoms near it can rearrange, but the best such structure that was found misses being stable by 0.28 eV where it comes nearest: it has 1 O at 1.54 Å, 1 Se at 1.70 Å and 1 Li at 1.95 Å, where O had 1 Se at 1.72 Å and 4 Li at 2.01 Å (of which 3 Li are now 2.24 to 2.88 Å away), and lies 0.7 Å off the site.", "At a charge of −1 the defect can capture a hole from the valence-band top, which frees 2.73 eV. The atoms then move, by 1.6 amu^½ Å in mass-weighted distance, and give 1.24 eV to phonons, so the emission peaks at 1.49 eV. Of that relaxation, 0.45 eV is the correction for the cell's size, mostly for the ions' polarisation beyond it. The motion and its forces are only those within the cell. By the forces that set off that motion, the phonons' mean energy is 67 meV, and so the Huang–Rhys factor is 18. That makes the band 0.68 eV wide at half its height in the cold, and 0.73 eV at 300 K. The two states' parabolas cross 0.45 eV up, which is the classical barrier to capture without light. Any error in HSE06's gap passes into these energies. Stiff modes rule the phonons' mean energy, so the Huang–Rhys factor is a lower bound. The hole is taken from its band's edge, though by this method it first traps itself in this crystal, by 0.94 eV, which would lower the zero-phonon line by as much. In our tests in GaN, this method's emission peaks were 0.15 to 0.9 eV too low.", "Where this defect's charge is +3 or +2, an atom has left its site, or a carrier lies some way off, so the defect has no clear centre. The size correction's point charge is then put at whichever of several places, among the defect's parts, makes the correction largest. One point charge describes so extended a defect only roughly, so those energies and their levels are less sure.", "The closed shell at a charge of +1 came out unstable beside a stable open one, from whose structure it wasn't started. So a lower form or spin of it may have been missed, and its energy and levels aren't settled.", "These numbers aren't settled, and are only for information. With the Fermi level at the valence-band top, the formation energy came out at 3.05 eV at a charge of +1.", "N₂ and O₂ are taken as no richer than at 1000 K and 1 bar, and all else is at 0 K. With the Fermi level near enough to the valence-band top its energy may be below zero, and if so it would form until it had pushed the Fermi level back.", "The size correction reaches 2.4 eV, so the energy at a charge of +3 is less sure. No charge more positive than +3 was calculated, though it may reach one, so a level may be missing, and the formation energy too high. Only the nearest neighbours are listed, so longer bonds may be left out. HSE06 often makes so wide a gap too narrow, by a few tenths of an eV or, in the widest, by over 2 eV, so levels may lie further from one edge or both than is given, and one just inside the true gap may be missed. The edges' error also passes into the formation energies of charged states, and of those with a shallow or localised carrier.", "At one or more charges, the potentials at the distant atoms, on which the correction for the supercell's size is aligned, disagree among themselves. So that correction is unusually uncertain there, and the values that it's likeliest to spoil aren't given.", "With two or more holes, this defect may have a lower structure than the search found, since the atoms around it can then bond or move in more ways than were tried. So the values that this is likeliest to change aren't given, and the others are for the structures that were found.", "The remaining notes are on the crystal's structure and ground state.", "Learned potentials relaxed some other structures of this formula and put them higher, and DFT didn't calculate them, so one may still be lower."]}, "run_times": {"this_property": ["Our DFT code, r²SCAN single point (20 atoms, 48 k-points): 14 s on 4 vCPUs (Intel Xeon Platinum 8175M).", "Our DFT code, HSE06 single point with band energies (20 atoms, 30 k-points, bands at 2 k-points): 23 s on 16 vCPUs (AMD EPYC).", "Our DFT code, r²SCAN single point with band energies (20 atoms, 108 k-points, bands at 4 k-points): 7 s on 4 vCPUs (AMD EPYC).", "Our DFT code, r²SCAN DFPT Γ-point phonons, permittivity and Born charges with their ground state (20 atoms, 48 k-points, further k-points of its own for the field's response): 25 s on 16 vCPUs (AMD EPYC).", "pydefect, finite-size charge corrections, 20 runs: 2 to 3 s each on 4 vCPUs (AMD EPYC), summing to 47 s.", "Our DFT code, r²SCAN single point, 6 runs (80 atoms, 1 k-point): from 35 s to 61 s (spin-polarised) on 4 vCPUs (Intel Xeon), summing to 4.3 min.", "Its runs, timed or not, include those on the perfect crystal, and any on an element, but not those behind its hull of competing phases."]}}